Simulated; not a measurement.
{"formula": "TiAl3", "space_group": "I4/mmm", "property": "shifts of the vibrations at Γ with pressure", "method": {"name": "harmonic modes at Γ, from force constants by perturbation theory in r²SCAN, in cells with 2% less and more volume, with the shape and atoms relaxed", "program": "The DFT code, with our own scripts for the modes and their slopes", "known_error": "In our only test on a metal, Sb, the slope was nearly twice the measured one, while in 14 insulators without moments, half of 62 measured slopes, all under 10 cm⁻¹ per GPa, were met within 0.4."}, "notes": ["A Grüneisen parameter is −d ln ν/d ln V, and a slope is that times the frequency over the bulk modulus, both at zero pressure and 0 K.", "In our tests, two codes' Grüneisen parameters differed by up to 0.15 for lines above 170 cm⁻¹, and mostly by up to 0.4 for those from 90 to 150, and none under 90 was compared. For a line near 90 cm⁻¹ that pressure softens fast, they were −5.9 and −4.4.", "The k-points can move a metal's low modes far: in our tests a denser mesh raised one by half in one metal, and made a large imaginary one real in another."], "caution": "Some of these results are doubtful; see the notes after them.", "values": {"highest_mode_slope_cm-1_per_GPa": 5.1, "highest_mode_gruneisen_parameter": 1.54, "least_gruneisen_parameter_of_modes_from_50_cm-1": 1.28, "modes": [{"frequency_cm-1": 106, "symmetry": "Eg", "allowed_in": "Raman", "gruneisen_parameter": 1.5, "slope_cm-1_per_GPa": 1.3, "kinetic_energy_and_motion": "Al 68%, Ti 32%"}, {"frequency_cm-1": 154, "symmetry": "A1g", "allowed_in": "Raman", "gruneisen_parameter": 1.5, "slope_cm-1_per_GPa": 2.0, "kinetic_energy_and_motion": "Al 68%, Ti 32%"}, {"frequency_cm-1": 235, "symmetry": "A1g", "allowed_in": "Raman", "gruneisen_parameter": 1.66, "slope_cm-1_per_GPa": 3.4, "kinetic_energy_and_motion": "Al 66%, Ti 34%"}, {"frequency_cm-1": 247, "symmetry": "A1g", "allowed_in": "Raman", "gruneisen_parameter": 1.57, "slope_cm-1_per_GPa": 3.4, "kinetic_energy_and_motion": "Al 83%, Ti 17%"}, {"frequency_cm-1": 273, "symmetry": "A1g", "allowed_in": "Raman", "gruneisen_parameter": 1.51, "slope_cm-1_per_GPa": 3.6, "kinetic_energy_and_motion": "Ti 82%, Al 18%"}, {"frequency_cm-1": 299, "symmetry": "B2u", "allowed_in": "neither Raman nor infrared", "gruneisen_parameter": 1.28, "slope_cm-1_per_GPa": 3.3, "kinetic_energy_and_motion": "Al 100%"}, {"frequency_cm-1": 324, "symmetry": "A1g", "allowed_in": "Raman", "gruneisen_parameter": 1.75, "slope_cm-1_per_GPa": 4.9, "kinetic_energy_and_motion": "Al 64%, Ti 36%"}, {"frequency_cm-1": 354, "symmetry": "Eg", "allowed_in": "Raman", "gruneisen_parameter": 1.53, "slope_cm-1_per_GPa": 4.7, "kinetic_energy_and_motion": "Al 68%, Ti 32%"}, {"frequency_cm-1": 357, "symmetry": "Eg", "allowed_in": "Raman", "gruneisen_parameter": 1.64, "slope_cm-1_per_GPa": 5.1, "kinetic_energy_and_motion": "Al 74%, Ti 26%"}, {"frequency_cm-1": 383, "symmetry": "Eu", "allowed_in": "infrared", "gruneisen_parameter": 1.54, "slope_cm-1_per_GPa": 5.1, "kinetic_energy_and_motion": "Al 83%, Ti 17%"}], "other_modes_as_cm-1_and_gruneisen_parameter": [[102, 1.6], [151, 1.6], [183, 1.56], [185, 1.64], [222, 1.61], [227, 1.67], [233, 1.64], [259, 1.57], [266, 1.35], [267, 1.59], [267, 1.58], [273, 1.5], [274, 1.8], [332, 1.4], [334, 1.75], [335, 1.46], [340, 1.57], [346, 1.5], [354, 1.59], [358, 1.59]], "bulk_modulus_GPa": 115, "percent_change_of_axes_for_1_percent_of_volume": {"a": 0.33, "c": 0.35}}, "measured": ["Measured on Al3Ti (tI8, I4/mmm): bulk modulus 105.6 GPa (polycrystal, average of single-crystal constants)."], "structure": {"cell": {"a": 3.853, "c": 33.607}, "sites": [["Ti", "4e", 0, 0, 0.0583], ["Ti", "4e", 0, 0, 0.3136], ["Al", "4c", 0, 0.5, 0], ["Al", "4d", 0, 0.5, 0.25], ["Al", "4e", 0, 0, 0.1873], ["Al", "4e", 0, 0, 0.4377], ["Al", "8g", 0, 0.5, 0.1236]], "relaxed_in": "r²SCAN", "starting_structure": "a calculated one from the Materials Cloud three-dimensional crystals database, as copied in the data set Massive Atomic Diversity"}, "ground_state": {"method": "r²SCAN", "program": "dft", "energy_above_hull_meV_per_atom": 0, "magnetic_order": "none"}, "notes_on_the_results": {"notes": ["If it's really a metal, free electrons largely hide the infrared lines.", "A separate calculation of its harmonic spectrum, by frozen waves, found no imaginary mode at its own wavevectors."]}, "run_times": {"this_property": ["r²SCAN relaxation in a fixed cell, 5 runs (16 atoms, 324 k-points): from 5 s (1 step) to 35 s (4 steps) on 16 vCPUs (AMD EPYC), summing to 1.7 min.", "r²SCAN DFPT Γ-point phonons with their ground state, 3 runs (16 atoms, 324 k-points): 21 to 28 min each on 16 vCPUs, summing to 72 min.", "Together these used 20 vCPU-hours."]}}